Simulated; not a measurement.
{"formula": "Zr2Ta3Fe", "space_group": "P6_3/mmc", "property": "orbital make-up of the electronic states", "method": {"name": "r²SCAN, with Löwdin's projections of the states", "program": "our DFT code", "known_error": "In our tests on 61 crystals, our DFT code and VASP agreed within 0.05 eV on a centre and 1 point on a share nine times in ten, but another choice of orbitals often changes a share by 10 to 60% of itself, and typically moves a centre by 0.1 eV, or by 0.3 for an early metal's d and 0.7 for a metal's p."}, "notes": ["Our DFT code projects the states on free atoms' orbitals, made orthogonal by Löwdin's method, and our own script averages over energy, so counts and shares are approximate.", "A shell's centre is the mean energy of the middle 80% of its filled states, over all its element's atoms, and its marks are the means around their 10% and 90% points. Its count includes its share of the bonds, so a formally empty shell has one too.", "Energies are from the Fermi level, and states are counted down to −12 eV, or −17 for Zr 4d and Ta 5d. A shell may have gaps between its marks, so its centre is a mean and needn't be a level. Weight in a distant band can pull a mark far out, and the centre too.", "Densities of states are of both spins, and are converged to about 5%, except beside narrow peaks and in dips. Those at the Fermi level are averaged over about 0.1 eV, so beside a steep edge they take in its tail.", "The rest of the states lies in shells that aren't named, such as most elements' outer s, or in no orbital, as between the atoms. Most metals' empty p shells aren't projected on, so their neighbours' counts and shares take in part of that weight.", "These states are calculated without spin–orbit coupling, which would split Ta 5d.", "The remaining notes are on the crystal's structure and ground state.", "r²SCAN puts the magnetic metals Cr, Fe and Co too low in energy beside many of their compounds, so one that has been made can seem unstable, most of all where that element is among its competing phases.", "r²SCAN can give a metal moments that are too large, or that the real one lacks, and can choose the wrong order."], "structure": {"cell": {"a": 5.623, "c": 8.221}, "sites": [["Zr", "4f", "1/3", "2/3", 0.0622], ["Ta", "6h", 0.8339, 0.6678, 0.25], ["Fe", "2a", 0, 0, 0]], "relaxed_in": "r²SCAN", "starting_structure": "a calculated one from the Alexandria database"}, "values": {"filled_shells": {"Zr 4d": {"electrons_per_atom": 3.0, "centre_eV": -1.44, "lower_mark_eV": -3.5, "upper_mark_eV": -0.4}, "Ta 5d": {"electrons_per_atom": 4.1, "centre_eV": -1.81, "lower_mark_eV": -3.6, "upper_mark_eV": -0.4}, "Fe 3d": {"electrons_per_atom": 6.8, "centre_eV": -2.04, "lower_mark_eV": -3.3, "upper_mark_eV": -0.8}}, "states_at_the_fermi_level_per_eV_per_atom": 0.73, "mean_states_per_eV_per_atom_in_ranges_from_the_fermi_level": {"−1.5 to 0 eV": 1.41, "−0.3 to 0 eV": 0.85, "0 to 0.3 eV": 0.58, "0 to 1.5 eV": 0.85}, "shares_at_the_fermi_level_percent": {"Ta 5d": 49, "Zr 4d": 25, "Fe 3d": 10, "the rest": 16}, "states_at_the_fermi_level_per_eV_per_atom_of_its_element": {"Zr 4d": 0.54, "Ta 5d": 0.72, "Fe 3d": 0.44}}, "ground_state": {"method": "r²SCAN", "program": "our DFT code", "energy_above_hull_meV_per_atom": 23, "magnetic_order": "ferrimagnetic"}, "notes_on_the_results": {"notes": ["Within 1.5 eV of the Fermi level the density of states, per eV and atom and averaged over about 0.1 eV, is highest (1.71) at −0.85 eV. It stays above half of that from −2.28 to −0.18 eV, which reaches beyond those 1.5 eV. Within 1.5 eV of the Fermi level it is lowest (0.50) at +0.25 eV."]}, "run_times": {"this_property": ["Our DFT code, r²SCAN single point with density of states (12 atoms, 245 k-points, 1,568-point k-mesh for the density of states, spin-polarised): 44 s on 16 vCPUs (AMD EPYC)."]}}